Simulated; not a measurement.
{"formula": "Mg3ZnO4", "space_group": "Cm", "property": "a calculation that gave no result", "of": {"calculation": "a search for hops corrected by DFT", "settings": {"ion": "Mg", "by": "interstitial", "directions": 3}}, "method": {"name": "a search for hops corrected by DFT, for the crystal as relaxed in r²SCAN", "program": "UPET 0.3.1, and the DFT code"}, "notes": ["The remaining notes are on the crystal's structure and ground state.", "The gap in r²SCAN is typically 20 to 30% too narrow, by our tests."], "caution": "Some of these results are doubtful; see the notes after them.", "structure": {"cell": {"a": 11.656, "b": 3.274, "c": 5.655, "beta": 119}, "sites": [["Mg", "2a", 0, 0, 0], ["Mg", "2a", 0.2488, 0, 0.915], ["Mg", "2a", 0.498, 0, 0.5028], ["Zn", "2a", 0.7461, 0, 0.4172], ["O", "2a", 0.0554, 0, 0.723], ["O", "2a", 0.3032, 0, 0.3046], ["O", "2a", 0.5503, 0, 0.2197], ["O", "2a", 0.8053, 0, 0.8086]], "relaxed_in": "r²SCAN", "starting_structure": "an ordered model of a disordered alloy, made by putting other elements into a structure from the Materials Project or the Crystallography Open Database and relaxing it with the learned potential PET-OMat"}, "ground_state": {"method": "r²SCAN", "program": "dft", "energy_above_hull_meV_per_atom": 82, "magnetic_order": "none"}, "notes_on_the_results": {"notes": ["No barrier is given for interstitial Mg in all three directions, since DFT moves the saddle's atoms so far from the learned potential's places that it may be another one. The search ran in the learned potential PET-MAD, in a supercell of 64 atoms that repeats every 8.7 Å, with the crystal's lattice held. The interstitial is made by adding Mg²⁺, against a uniform background charge. As the potential relaxes it in this supercell, without DFT, the interstitial can rest in several forms. Form A is at (0.67, 0.50, 0.50), with 6 O at 2.05 to 2.19 Å and 2 Zn at 2.41 Å. Form B, which is 0.22 eV higher, is at (0.41, 0.00, 0.74), with 6 O at 1.98 to 2.29 Å and 2 Zn at 2.65 Å. Form C, which is 0.31 eV higher, is at (0.67, 0.00, 0.01), with 6 O at 2.04 to 2.21 Å and 1 Zn at 2.40 Å. Form D, which is 0.42 eV higher, is at (0.91, 0.00, 0.25), with 6 O at 2.01 to 2.20 Å and 1 Zn at 2.68 Å. In r²SCAN, form A is the lowest, and form B is 0.12 eV higher, form C is 0.27 eV higher and form D is 0.34 eV higher. Energies are counted from the interstitial's lowest form, and the potential's values, in the same supercell, are in brackets. Those, and the lengths of the hops, come from structures that the potential relaxed and DFT didn't. The interstitial's hops calculated in r²SCAN are one from form A to form C, in which 2 atoms move together, by 2.08 and 2.08 Å, with its saddle at 0.74 eV (0.76); one from form B to form D, in which 2 atoms move together, by 2.07 and 2.03 Å, at 0.97 eV (1.05); one from form A to form B, in which 2 atoms move together, by 2.59 and 2.03 Å, at 1.12 eV (1.21); one from form B to form D, in which 2 atoms move together, by 2.14 and 2.12 Å, at 1.16 eV (1.25); one from form A to form B, in which 2 atoms move together, by 2.53 and 2.12 Å, at 1.19 eV (1.27); one from form B to form C, in which 2 atoms move together, by 2.54 and 2.12 Å, at 1.19 eV (1.27); one from form A to form D, in which 2 atoms move together, by 2.53 and 2.08 Å, at 1.23 eV (1.24); one from form B to form D, in which 2 atoms move together, by 2.53 and 2.52 Å, at 1.23 eV (1.24); one from form A to form B, of 4.09 Å, at 1.27 eV (1.21); one from form B to form C, of 4.02 Å, at 1.29 eV (1.11); one from form B to form C, in which 2 atoms move together, by 2.52 and 2.08 Å, at 1.31 eV (1.33); one from form A to form D, of 4.04 Å along ⟨1 2 −1⟩, at 1.41 eV (1.28); one from form B to form D, of 3.19 Å along ⟨011⟩, at 1.41 eV (1.28); one from form A to form B, of 2.45 Å along [101], at 1.50 eV (1.08); one from form A to form C, of 3.19 Å along ⟨011⟩, at 1.74 eV (1.41); one from form A to form D, in which 2 atoms move together, by 2.59 and 2.07 Å, at 1.81 eV (1.47). The potential's own energies, on structures that it relaxed and DFT didn't, give 1.21 eV in this supercell. Taken as they stand, DFT's give a path in all three directions at 1.23 eV. That figure fails a check, so it may be far off, and doesn't count as a value. The potential's own figures are also in doubt, since the interstitial's forms shift against each other by 0.15 eV between supercells of 64 and 320 atoms. Within one search, any second potential only recalculates the energies, with no atom moved, and its figures aren't given here.", "In hindsight, the atoms don't move in step in the hop whose moves are 2.59 and 2.07 Å, though they're said to move together. At the top of its path, at least one of them has under a third of the fastest one's pace, for the length of its move.", "The remaining notes are on the crystal's structure and ground state.", "Another structure of this formula, one from the Materials Project in space group Pm-3m, lies 60 meV per atom below the crystal."]}, "run_times": {"this_calculation": ["The learned potential PET-MAD, relaxations and nudged elastic bands for an interstitial's hops (65 atoms, at least 31 paths, minima and saddles relaxed again with 321 atoms): 67 min on 16 vCPUs (AMD EPYC).", "The learned potential PET-MAD, finite-difference Hessian to precondition DFT's steps, 20 runs (65 atoms): 35 to 53 s each on 4 vCPUs, summing to 15 min.", "r²SCAN single point, 88 runs (65 atoms, 1 k-point, charged cell): 11 to 18 s each on 4 vCPUs (AMD EPYC), summing to 22 min.", "Together these used 20 vCPU-hours."]}}